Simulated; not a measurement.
{"step": "Ru(Me-amd)2(CO)2* → Ru(Me-amd)2(CO)* + CO*", "covered_by": "CH3*, 4 in the cell, or 2.5 a nm²", "abbreviations": {"Me-amd": "N,N'-dimethylacetamidinate, C4H9N2"}, "face": "RuAl(100)", "about": "Part of a network of reactions for the thermal atomic layer deposition of RuAl on itself. The slab was cut from the crystal at rev-vdW-DF2's lattice (a = 2.993 Å), and is 8.8 Å thick, with its lowest 57% of atoms held and Al outermost. In rev-vdW-DF2 it had the lowest surface energy of 8 endings of 5 low-index faces that aren't polar, each in its smallest cell, at chemical potentials midway between those of the film's equilibria with its two neighbouring solids. In rev-vdW-DF2's tests of this slab with Cl, CO and an adatom, a finer k-mesh than the energies' moved an energy of adsorption by up to 0.02 eV (0.9%), a wider cell (where the site was the same) by 0.02 eV (0.9%), and more held layers by 0.02 eV (1.2%), where the percentages are of those energies' mean size.", "method": "Plane-wave PAW DFT in our DFT code. rev-vdW-DF2 made the structures and vibrations, from starts that learned potentials proposed, and r²SCAN+rVV10, optB88-vdW and RPBE are single points on those structures. optB88-vdW is close kin to rev-vdW-DF2, so their agreement shows little. RPBE has no dispersion, so it binds large fragments too weakly, to the slab and to each other. A star marks what is adsorbed. Energies are electronic, with no zero-point energy unless they say so. PET-MAD ran with D3 dispersion. The slab is Al72Ru54, with its lowest 72 atoms held, in a cell of 1.61 nm² by 30 Å, with a dipole correction. Its k-mesh is 2×2 shifted for structures and 3×3 for energies, which are extrapolated from a Gaussian smearing of 0.2 eV. Each energy had a search for lower electronic states. rev-vdW-DF2's also tested for a magnet, and the other methods have spin only where it found one. In a bond or a structure the slab's atoms are marked (s) and the layer's (l), and z is from the slab's highest atom under the layer alone. Atoms count as bonded within 1.22 times the sum of their covalent radii plus 0.1 Å, and hollows of different stacking aren't told apart. Wavenumbers are with the slab held still, so by the reduced mass the stretch of a bond to one of its atoms is too low, by up to about half where that atom is much the lighter. The layer is held still too, so the stretch of a heavy atom's bond to one of its light atoms can be several times too low. The layer's copies are spectators, and whatever the equation names is added to them. Every structure has that same count, which stay whole on the slab but are arranged anew, and its energy is taken against the layer alone, as its own search arranged it, which needn't be the lowest way. What is added can squeeze the spectators into the rest of a small cell, which can cost more than on a wide face at this coverage. Only a metal atom that is added, bare or in a complex, may bond to spectators, and not if one of its ligands is their like. Any other bond to one counts as another species, and so as another step. Whether such a layer would form, or last at a process's temperature, isn't tested here. Each reactant and product is at its lowest found, in a cell of its own with the whole layer. But Ru(Me-amd)2(CO)2* was sought by landing the free molecule, so a lower form may lie behind a barrier. A path may pass through such a form, and the values still count from the given one.", "the_layer_alone_in_rev-vdW-DF2": {"copies_by_their_bonds": {"C to 1 Al": 4}}, "search": "The learned potential PET-MAD began 18 scans and 40 guesses with the bonds half made, tried tops in 144 further arrangements of the spectators, and refined the lowest. Another search began from a low pose of Ru(Me-amd)2(CO)2* that DFT had relaxed, and DFT also tried pulling that apart. DFT tried only the lowest few paths, and a lower one may exist. Moves between sites, of the spectators too, are taken to be faster than the step.", "known_errors": ["Against 15 barriers of small molecules on Ru, Rh, Ir and NiAl, derived from measurements (three are those of functionals that match molecular beams, one of them RPBE), the mean absolute error was 0.41 eV (46% of the mean size) in rev-vdW-DF2, 0.50 (55%) in r²SCAN+rVV10, 0.35 (39%) in optB88-vdW and 0.16 (18%) in RPBE. On average rev-vdW-DF2 put the 7 from the gas 0.56 eV (77%) too low, the 5 splittings on the surface 0.29 eV (31%) too low and the 3 recombinations 0.28 eV (22%) too high. In rev-vdW-DF2, 29 differences between them of over 0.2 eV (0.87 on average) were 58% off, and 86% had the right sign. So rev-vdW-DF2 missed our pass mark (0.2 eV and 25%, with differences under 50% off and 85% right in sign). RPBE met it. Trends between faces are barely tested. No measured case had a halogen, a precursor or a large ligand, or was on Mo or a silicide.", "In all 26 whole reactions that were checked against tabulated enthalpies (of metal halides, carbonyls and RuO₄), all four methods put the way from the gaseous precursor to the film too far uphill, by a mean 1.6 to 1.9 eV a molecule (47% to 57% of the mean size). Their spread doesn't show this error, and how it's shared among the steps is unknown.", "That check is of clean faces. Among spectators only two values were checked, water's binding among O on Ru and CO's barrier to burning among O on Rh (with 0.44 of a layer, against the measured 0.5), and the mean absolute error was 0.18 eV (20% of the mean size) in rev-vdW-DF2, 0.33 (37%) in r²SCAN+rVV10, 0.18 (21%) in optB88-vdW and 0.27 (30%) in RPBE. These are too few for a pass.", "A lower arrangement may exist. A fragment that is no step's reactant has seldom had such a start.", "Of 161 random states and tops on covered faces, a search twice as long from another seed found one lower by over 0.1 eV for 29 (18%), by 1.12 eV at most, and only a higher one for 25. It found one for 1 of the 2 that had none.", "In 14 random cases with no spin in the narrower cells, VASP's r²SCAN+rVV10 gave the saddles' heights over their two ends within 0.008 eV of this program's on average (1.0% of their mean size), and 0.04 eV at worst."], "outcome": "The top is a saddle that was converged on DFT's forces, with a negative curvature along its mode. DFT relaxations from its two sides gave the structures before and after it. Those could stop at 0.05 eV/Å, so either may be a shelf and no true minimum. It's the highest point of a path of several stages, not all of which DFT followed. The reactants are still whole on both sides of this saddle, so it only changes how they're bound. ", "top_above_the_reactants_eV": {"covered": {"rev-vdW-DF2": 1.18, "r²SCAN+rVV10": 1.15, "optB88-vdW": 1.27, "RPBE": 1.55, "range": "0.40 eV, 31% of their mean size (0.12 eV without RPBE)"}, "clean": {"rev-vdW-DF2": 0.93, "r²SCAN+rVV10": 0.84, "optB88-vdW": 0.99, "RPBE": 1.03}}, "top_above_the_free_molecule_eV": {"covered": {"rev-vdW-DF2": -1.58, "r²SCAN+rVV10": -1.79, "optB88-vdW": -1.84, "RPBE": 1.31, "range": "3.15 eV, 193% of their mean size (0.26 eV without RPBE)", "signs": "differ, but only by RPBE's"}, "clean": {"rev-vdW-DF2": -1.26, "r²SCAN+rVV10": -1.4, "optB88-vdW": -1.44, "RPBE": 0.96}}, "rise_of_the_top_from_the_clean_face_eV": {"rev-vdW-DF2": -0.33, "r²SCAN+rVV10": -0.39, "optB88-vdW": -0.41, "RPBE": 0.35, "range": "0.76 eV, 205% of their mean size (0.08 eV without RPBE)", "signs": "differ, but only by RPBE's"}, "rates": {"about": "By transition-state theory, at kT/h over the highest in free energy of the top and the two sides, with no tunnelling, diffusion or count of equivalent paths. Where two fragments meet, a constant is per site, and is to be multiplied by both coverages. The adsorbate's atoms vibrate harmonically on a rigid slab, with imaginary modes and those under 50 cm⁻¹ raised to that, which understates the entropy of what is loosely bound. They leave out the layer's own vibrations and the entropy of its arrangements. The products apart have no energy here, so no rise to them is counted.", "°C": [200, 300, 400], "forward": {"rev-vdW-DF2_zero_point_change_to_the_top_eV": -0.06, "rev-vdW-DF2_prefactor_over_the_top_at_300_°C_per_s": "2.5e+12", "log10_rate_constant_per_s": {"rev-vdW-DF2": [0.4, 2.6, 4.1], "r²SCAN+rVV10": [0.8, 2.8, 4.3], "optB88-vdW": [-0.5, 1.8, 3.4], "RPBE": [-3.4, -0.6, 1.3], "range": [4.2, 3.4, 3.0], "range_without_RPBE": [1.3, 1.0, 0.9]}}, "from_the_gas": {"about": "Of an ideal gas that is trapped at every collision, and then either leaves or takes this step, on 15 sites a nm². It assumes a free way to where the path begins, which may be a ready hole in the layer, so the real chance may be orders of magnitude lower.", "collisions_per_site_and_s_at_10_Pa": [4500.0, 4100.0, 3700.0], "log10_chance_per_collision_if_the_way_in_is_free": {"rev-vdW-DF2": [0.0, 0.0, -0.2], "r²SCAN+rVV10": [0.0, 0.0, 0.0], "optB88-vdW": [0.0, 0.0, 0.0], "RPBE": [-25.6, -23.1, -21.3], "range": [25.6, 23.1, 21.3], "range_without_RPBE": [0.0, 0.0, 0.2]}}}, "in_rev-vdW-DF2": {"apart": {"Ru(Me-amd)2(CO)2*": "N to 1 Al (×2); O to 1 Al (×2); C to 1 Al"}, "along_the_path": {"before": {"eV_against_the_top_on_the_structures_mesh": -0.87, "parting_Ru1–C32_Å": 1.91, "bonded": "Ru to 1 Al; N to 1 Al (×2); C to 1 Al; O to 1 Al"}, "top": {"eV_against_the_top_on_the_structures_mesh": 0.0, "parting_Ru1–C32_Å": 2.29, "bonded": "Ru to 1 Al; N to 1 Al (×2); C to 2 Al and 1 Ru; O to 1 Al"}, "after": {"eV_against_the_top_on_the_structures_mesh": -0.02, "parting_Ru1–C32_Å": 2.49, "bonded": "Ru to 1 Al; N to 1 Al (×2); C to 2 Al and 1 Ru; O to 1 Al"}}, "at_the_top": {"bonds_to_the_slab_Å": {"Ru1–Al(s)": [2.57], "N6–Al(s)": [2.1], "N27–Al(s)": [2.02], "C32–Al(s)": [1.98, 2.21], "C32–Ru(s)": [2.43], "O33–Al(s)": [1.86]}, "own_bonds_Å": {"Ru1–N6": 2.28, "C2–N6": 1.49, "N6–C7": 1.42, "C7–C8": 1.49, "Ru1–N12": 2.17, "C7–N12": 1.29, "N12–C13": 1.45, "Ru1–N21": 2.06, "C17–N21": 1.46, "N21–C22": 1.3, "C22–C23": 1.5, "Ru1–N27": 2.42, "C22–N27": 1.41, "N27–C28": 1.48, "Ru1–C32": 2.29, "C32–O33": 1.3, "Ru1–C34": 1.82, "C34–O35": 1.17}, "bader_charge_e": -2.1, "bader_charges_e": {"Ru1": 0.78, "C2": 0.26, "N6": -1.2, "C7": 0.96, "C8": 0.0, "N12": -1.14, "C13": 0.34, "C17": 0.34, "N21": -1.11, "C22": 0.96, "C23": -0.0, "N27": -1.27, "C28": 0.31, "C32": -0.09, "O33": -1.3, "C34": 0.87, "O35": -1.14}, "work_function_eV": {"the_layer_alone": 4.22, "with_it": 3.1}, "wavenumbers_cm-1": "24 56 59 65 81 85 98 107 111 121 126 134 143 148 165 179 185 209 223 238 258 262 265 278 288 296 300 308 327 336 354 359 385 392 411 502 517 528 536 556 567 574 579 630 637 785 788 934 948 962 987 999 1007 1064 1072 1076 1077 1089 1094 1108 1120 1124 1137 1237 1241 1264 1346 1347 1360 1380 1386 1389 1402 1404 1408 1415 1424 1426 1426 1428 1436 1444 1445 1451 1611 1623 1915 2867 2885 2921 2922 2926 2926 2931 2938 2957 2975 2979 2983 2994 2997 3020 3027 3031 3069", "to_the_nearest_spectators_Å": ["H11–H(l) 2.21", "H31–H(l) 2.32", "H19–H(l) 2.53"], "structure_Å": "Ru1 0.00 0.00 2.29; C2 3.18 0.31 2.33; H3 3.10 0.00 3.38; H4 4.11 0.90 2.20; H5 3.25 -0.62 1.73; N6 1.97 1.07 1.89; C7 1.71 1.95 2.97; C8 2.67 3.01 3.40; H9 3.41 3.21 2.61; H10 3.21 2.69 4.31; H11 2.16 3.95 3.63; N12 0.63 1.60 3.60; C13 0.24 2.23 4.85; H14 0.18 3.32 4.77; H15 0.96 1.98 5.64; H16 -0.75 1.84 5.15; C17 -2.46 -1.39 3.84; H18 -1.77 -2.24 3.86; H19 -3.43 -1.74 3.44; H20 -2.62 -1.01 4.86; N21 -1.90 -0.34 3.00; C22 -2.57 0.71 2.63; C23 -3.96 1.03 3.08; H24 -4.40 1.82 2.46; H25 -3.97 1.36 4.13; H26 -4.61 0.14 3.01; N27 -1.78 1.58 1.86; C28 -1.83 2.94 2.42; H29 -1.85 2.93 3.52; H30 -2.71 3.52 2.07; H31 -0.94 3.51 2.10; C32 -0.63 -1.67 0.86; O33 -1.47 -2.48 1.44; C34 0.88 -1.44 2.96; O35 1.39 -2.40 3.40; Al(s) 0.16 -0.25 -0.27; Al(s) 2.14 1.68 -0.11; Al(s) -2.02 1.65 -0.14; Ru(s) 0.01 -2.47 -1.35; Al(s) -2.25 -2.69 -0.24; H(l) 1.24 5.55 2.43; H(l) -1.23 5.77 2.51; H(l) -5.40 -2.97 2.43"}}, "doubts": ["The barrier to getting through the layer from the gas has no estimate here, and may be what limits this step.", "Some of these results are doubtful; see the notes after them."], "notes_on_the_results": {"doubts": ["On a rigid slab the saddle has no imaginary mode, so its lowest one is left out of the rates."]}, "run_times": ["a search for a fragment's layers with the learned potential PET-MAD (214 atoms): 13,337 s on 16 vCPUs (Intel Xeon).", "anneals by molecular dynamics, and relaxations with a learned potential, and not DFT (142 atoms): 139 s on one shared H100.", "relaxations with a learned potential, and not DFT (142 atoms): 1 s on one shared H100.", "rev-vdW-DF2 relaxation of a slab in our DFT code, 4 runs (142 atoms): 160 to 720 s each on 16 vCPUs (AMD EPYC, Intel Xeon).", "rev-vdW-DF2 single point on a slab in our DFT code, with a search for lower electronic states, 4 runs (142 to 177 atoms): 152 to 391 s each on 16 vCPUs (AMD EPYC, Intel Xeon).", "a search for a fragment's poses with the learned potential PET-MAD (161 atoms): 1,604 s on 16 vCPUs (AMD EPYC).", "a search for a step's saddles with the learned potential PET-MAD, 3 runs (161 to 177 atoms): 4,193 to 7,998 s each on 16 vCPUs (AMD EPYC, Intel Xeon).", "a search for a fragment's poses among spectators with the learned potential PET-MAD (177 atoms): 1,331 s on 16 vCPUs (AMD EPYC).", "rev-vdW-DF2 search for a saddle and its ends in our DFT code, with the learned potential PET-MAD choosing the steps, 3 runs (177 atoms): 1,501 to 17,676 s each on 16 vCPUs (AMD EPYC, Intel Xeon).", "r²SCAN+rVV10 single point on a slab in our DFT code, with a search for lower electronic states, 2 runs (142 to 177 atoms): 480 to 611 s each on 16 vCPUs (Intel Xeon).", "optB88-vdW single point on a slab in our DFT code, with a search for lower electronic states, 2 runs (142 to 177 atoms): 107 to 136 s each on 16 vCPUs (AMD EPYC).", "RPBE single point on a slab in our DFT code, with a search for lower electronic states, 2 runs (142 to 177 atoms): 81 to 173 s each on 16 vCPUs (AMD EPYC, Intel Xeon).", "rev-vdW-DF2 force constants of an adsorbate by finite differences in our DFT code, 6 runs (177 atoms): 1,149 to 4,085 s each on 16 vCPUs (AMD EPYC, Intel Xeon)."]}